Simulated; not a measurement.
{"material": "amorphous Si₅₇Al₄₃ oxynitride with 37% N", "family": "silicate glasses and oxynitrides", "design": {"base": "Al", "second": "Si", "second_percent": 57, "third": null, "third_percent": 0, "fourth": null, "fourth_percent": 0, "nitrogen": 37}, "nominal_atomic_percent": {"Al": 17.16, "N": 22.24, "O": 37.86, "Si": 22.74}, "method": "One cell of this glass, which learned potentials quenched from the melt and DFT then relaxed. One cell's values scatter about the glass's. Springs kept the hot anions from pairing. So fast a quench leaves more disorder than a real glass has, and the composition may really crystallise or unmix. VASP then calculated the cells in r²SCAN+rVV10 at one k-point, without spin. A cell counts as relaxed if no force is over 0.15 eV/Å. A learned potential proposes how the ions follow a strain or a field, and directions in which it slides are pinned. That can leave one cell's modulus a fifth too high. The moduli are Voigt's averages, an upper bound. Neighbours are counted within 1.32 times the cation's usual distance to its three nearest anions, and their means are over the cations. The mean bond length averages each kind of bond's median. The formation energy is from the elements' crystals and molecules, whose runs had their own cutoff and k-meshes, with no correction. The electrons' responses are plain r²SCAN's. The spectrum is of independent electrons on a finer mesh, with the empty bands raised by HSE06's shift. Tauc's line is fitted where α is 30,000 to 200,000 per cm, and no gap is given where it ends well below the cells' lowest transitions. The index is at 633 nm, from ε∞ in a finite field, with that spectrum's dispersion.", "check_against_measurements": {"summary": "Against measurements on dense films and bulk glasses of oxides and oxynitrides, this method's mean error, and its root-mean-square error in a change, were: density 1% low and 5% (45 cases); Young's modulus 18% low and 21% (29 cases); index 1% high and 3% (34 cases); dielectric constant κ 3% low and 37% (76 cases); Tauc gap 13% low and 23% (31 cases, and 1 with no value). Over amorphous materials of all sorts, they were 1% high and 2% for 50 bond lengths, and 1% high and 13% for 53 coordination numbers. No formation energy or thermal conductivity was compared.", "properties": {"density": {"bar": "met", "least_change_taken_as_resolved": "12%"}, "Young's modulus": {"bar": "missed, with an error in a change of 21% (23% among films), against a bar of 11% and 64% for predicting no change", "least_change_taken_as_resolved": "26%"}, "refractive index": {"bar": "missed, with an error in a change of 4.1% among films, against a bar of 3.5% and 19% for predicting no change", "least_change_taken_as_resolved": "7%"}, "dielectric constant κ": {"bar": "missed, with an error in a change of 37% (45% among films), against a bar of 15% and 90% for predicting no change", "least_change_taken_as_resolved": "57%"}, "Tauc gap": {"bar": "missed, with an error in a change of 23%, against a bar of 9% and 39% for predicting no change", "least_change_taken_as_resolved": "26%"}, "mean bond length": {"bar": "missed, with an error in a change of 2.7% among films, against a bar of 2% and 22% for predicting no change", "least_change_taken_as_resolved": "4%"}, "mean coordination number": {"bar": "missed, with an error in a change of 13% (15% among films), against a bar of 10% and 69% for predicting no change", "least_change_taken_as_resolved": "17%"}}}, "atoms_in_the_cell": {"Al": 17, "N": 23, "O": 39, "Si": 24}, "density_g_per_cm3": 2.856, "youngs_modulus_gpa": 167.932, "mean_coordination": 4.073, "mean_bond_length_angstrom": 1.743, "formation_energy_ev_per_atom": -2.291, "bulk_modulus_gpa": 116.276, "shear_modulus_gpa": 66.677, "failures": [], "structure_from_the_learned_potential": {"cubic_cell_side_angstrom": 10.663, "positions_angstrom": {"Al": [[8.749, 9.478, 7.366], [8.672, 9.115, 1.561], [9.913, 4.125, 9.33], [8.806, 2.429, 4.161], [10.627, 1.795, 7.796], [2.294, 5.968, 5.333], [7.709, 2.631, 8.924], [7.987, 3.719, 6.516], [8.833, 6.735, 2.566], [3.621, 8.62, 2.716], [4.758, 2.879, 7.729], [5.64, 3.093, 4.934], [3.74, 6.369, 0.666], [2.612, 2.018, 5.875], [10.034, 5.245, 4.593], [7.448, 2.103, 1.288], [6.478, 8.852, 3.82]], "N": [[8.619, 5.33, 1.485], [9.932, 7.57, 7.582], [0.937, 4.973, 8.856], [3.625, 6.534, 6.493], [4.793, 9.006, 6.877], [7.643, 1.131, 10.127], [10.079, 7.934, 1.962], [6.475, 3.623, 1.018], [3.663, 4.333, 8.225], [1.832, 6.117, 1.061], [9.057, 2.608, 2.232], [5.924, 7.411, 4.875], [0.102, 4.842, 2.948], [9.466, 0.051, 1.144], [9.343, 9.582, 9.144], [3.326, 8.438, 4.538], [7.406, 7.939, 2.527], [2.912, 0.223, 6.153], [7.152, 9.121, 0.427], [9.688, 0.843, 3.921], [9.248, 2.999, 7.929], [7.313, 2.235, 5.205], [0.71, 7.645, 10.133]], "O": [[9.354, 3.78, 5.201], [10.588, 0.648, 6.496], [9.706, 9.134, 5.673], [8.075, 4.247, 9.776], [6.184, 5.495, 2.991], [8.45, 6.161, 4.281], [8.22, 5.424, 7.129], [1.649, 2.522, 7.488], [4.957, 3.269, 3.364], [4.688, 7.706, 1.408], [6.499, 3.163, 7.775], [5.397, 6.861, 8.452], [2.579, 5.7, 3.645], [1.694, 4.593, 6.201], [3.606, 1.141, 2.381], [4.261, 4.928, 1.322], [1.105, 9.971, 4.39], [6.481, 6.341, 0.284], [1.995, 2.222, 4.297], [7.438, 8.067, 7.518], [0.404, 6.62, 5.242], [1.523, 8.59, 6.519], [2.162, 8.648, 1.778], [6.49, 4.658, 5.414], [7.406, 10.075, 4.543], [7.786, 0.189, 6.989], [2.294, 3.518, 2.045], [5.111, 0.277, 0.41], [4.551, 1.15, 8.068], [10.486, 3.826, 0.301], [10.495, 1.259, 9.472], [5.446, 0.569, 5.671], [1.015, 1.307, 2.029], [8.767, 6.852, 9.506], [5.944, 9.674, 8.952], [4.218, 2.873, 6.006], [3.16, 6.51, 9.554], [5.061, 9.725, 2.875], [6.485, 1.149, 2.382]], "Si": [[6.458, 10.422, 10.291], [4.025, 6.003, 8.064], [6.727, 5.958, 4.446], [10.43, 10.595, 5.066], [4.434, 0.068, 6.851], [9.773, 4.136, 1.709], [6.406, 7.76, 1.125], [2.28, 2.051, 2.731], [0.921, 7.749, 1.241], [7.378, 4.952, 0.448], [4.458, 7.794, 5.667], [5.416, 4.259, 2.198], [1.517, 6.128, 9.948], [2.311, 9.533, 5.386], [1.983, 4.151, 7.74], [9.355, 0.336, 10.123], [1.745, 4.979, 2.462], [7.06, 0.588, 5.588], [5.055, 0.517, 2.033], [10.102, 1.121, 2.289], [9.984, 8.029, 9.28], [5.85, 8.385, 8.013], [8.448, 6.744, 7.893], [0.109, 7.923, 6.19]]}}, "structure_relaxed_by_dft": {"cubic_cell_side_angstrom": 10.653, "positions_angstrom": {"Al": [[8.751, 9.477, 7.348], [8.656, 9.112, 1.584], [9.913, 4.101, 9.32], [8.791, 2.428, 4.154], [10.621, 1.781, 7.788], [2.289, 5.953, 5.33], [7.707, 2.634, 8.912], [7.968, 3.719, 6.506], [8.836, 6.725, 2.57], [3.622, 8.62, 2.713], [4.749, 2.872, 7.723], [5.63, 3.087, 4.929], [3.735, 6.38, 0.655], [2.607, 2.015, 5.872], [10.031, 5.234, 4.591], [7.434, 2.113, 1.285], [6.48, 8.837, 3.817]], "N": [[8.613, 5.322, 1.491], [9.926, 7.564, 7.574], [0.922, 4.967, 8.842], [3.625, 6.514, 6.48], [4.777, 8.989, 6.88], [7.64, 1.143, 10.127], [10.066, 7.933, 1.966], [6.463, 3.635, 1.017], [3.656, 4.324, 8.221], [1.826, 6.11, 1.062], [9.046, 2.606, 2.225], [5.928, 7.402, 4.88], [0.114, 4.835, 2.948], [9.467, 0.041, 1.144], [9.335, 9.584, 9.129], [3.328, 8.432, 4.532], [7.405, 7.919, 2.528], [2.902, 0.223, 6.145], [7.144, 9.133, 0.443], [9.68, 0.849, 3.919], [9.242, 2.994, 7.909], [7.3, 2.229, 5.197], [0.706, 7.638, 10.128]], "O": [[9.333, 3.776, 5.19], [10.562, 0.624, 6.499], [9.693, 9.113, 5.655], [8.084, 4.24, 9.774], [6.171, 5.494, 2.991], [8.447, 6.149, 4.282], [8.187, 5.423, 7.123], [1.646, 2.511, 7.473], [4.947, 3.263, 3.358], [4.684, 7.707, 1.407], [6.494, 3.159, 7.766], [5.398, 6.847, 8.439], [2.588, 5.705, 3.643], [1.673, 4.585, 6.196], [3.595, 1.125, 2.39], [4.247, 4.94, 1.319], [1.098, 9.951, 4.378], [6.478, 6.345, 0.275], [1.986, 2.22, 4.295], [7.433, 8.067, 7.5], [0.407, 6.611, 5.229], [1.526, 8.578, 6.514], [2.166, 8.642, 1.776], [6.489, 4.643, 5.406], [7.411, 10.067, 4.524], [7.769, 0.186, 6.979], [2.304, 3.512, 2.041], [5.105, 0.286, 0.412], [4.548, 1.145, 8.063], [10.489, 3.826, 0.302], [10.49, 1.268, 9.47], [5.434, 0.548, 5.656], [1.009, 1.315, 2.024], [8.755, 6.852, 9.498], [5.943, 9.66, 8.95], [4.214, 2.862, 6.0], [3.152, 6.503, 9.54], [5.07, 9.71, 2.87], [6.479, 1.158, 2.381]], "Si": [[6.454, 10.422, 10.281], [4.021, 5.992, 8.053], [6.725, 5.952, 4.446], [10.417, 10.58, 5.057], [4.422, 0.061, 6.847], [9.773, 4.134, 1.711], [6.404, 7.762, 1.122], [2.276, 2.048, 2.729], [0.919, 7.75, 1.244], [7.375, 4.956, 0.446], [4.454, 7.781, 5.663], [5.4, 4.263, 2.192], [1.503, 6.118, 9.94], [2.311, 9.524, 5.375], [1.977, 4.144, 7.734], [9.352, 0.336, 10.118], [1.757, 4.975, 2.46], [7.048, 0.583, 5.575], [5.051, 0.516, 2.036], [10.087, 1.118, 2.285], [9.972, 8.031, 9.273], [5.847, 8.378, 8.006], [8.437, 6.741, 7.883], [0.113, 7.911, 6.181]]}}, "run_times": ["melt and quench on the learned potential PET-MAD-S 1.6 (with VASP's single points, to correct its pressure), 6 runs (100 to 103 atoms): 4,998 to 5,965 s each on 4 vCPUs (AMD EPYC, Intel Xeon).", "r²SCAN+rVV10 relaxation in VASP, 6 runs (100 to 103 atoms): 187 to 334 s each on 16 vCPUs (AMD EPYC, Intel Xeon).", "r²SCAN response to a field in VASP, 4 runs (100 to 103 atoms): 355 to 743 s each on 16 vCPUs (AMD EPYC, Intel Xeon).", "r²SCAN+rVV10 force constants in VASP, 4 runs (100 to 103 atoms): 350 to 766 s each on 16 vCPUs (AMD EPYC).", "r²SCAN+rVV10 elastic constants in VASP, 6 runs (100 to 103 atoms): 430 to 991 s each on 16 vCPUs (AMD EPYC, Intel Xeon).", "HSE06 levels in VASP, 4 runs (100 to 103 atoms): 115 to 145 s each on 16 vCPUs (AMD EPYC, Intel Xeon).", "r²SCAN optical spectrum in VASP, 4 runs (100 to 103 atoms): 291 to 448 s each on 16 vCPUs (AMD EPYC, Intel Xeon)."]}